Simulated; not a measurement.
{"formula": "YPt2Sn", "space_group": "P6_3/mmc", "property": "orbital make-up of the electronic states", "method": {"name": "r²SCAN, with Löwdin's projections of the states", "program": "our DFT code", "known_error": "In our tests on 61 crystals, our DFT code and VASP agreed within 0.05 eV on a centre and 1 point on a share nine times in ten, but another choice of orbitals often changes a share by 10 to 60% of itself, and typically moves a centre by 0.1 eV, or by 0.3 for an early metal's d and 0.7 for a metal's p."}, "notes": ["Our DFT code projects the states on free atoms' orbitals, made orthogonal by Löwdin's method, and our own script averages over energy, so counts and shares are approximate.", "A shell's centre is the mean energy of the middle 80% of its filled states, over all its element's atoms, and its marks are the means around their 10% and 90% points. Its count includes its share of the bonds, so a formally empty shell has one too.", "Energies are from the Fermi level, and states are counted down to −12 eV, or −17 for Y 4d, Sn 5s and Sn 5p. A shell may have gaps between its marks, so its centre is a mean and needn't be a level. Weight in a distant band can pull a mark far out, and the centre too.", "Densities of states are of both spins, and are converged to about 5%, except beside narrow peaks and in dips. Those at the Fermi level are averaged over about 0.1 eV, so beside a steep edge they take in its tail.", "The rest of the states lies in shells that aren't named, such as most elements' outer s, or in no orbital, as between the atoms. Most metals' empty p shells aren't projected on, so their neighbours' counts and shares take in part of that weight.", "The d shell of Y is wide enough to take in part of the neighbours' states, so its weight in the filled states and at the Fermi level can be too high.", "These states are calculated without spin–orbit coupling, which would split Pt 5d and Sn 5p."], "caution": "The crystal's structure or ground state is in some doubt; see the notes after the results.", "structure": {"cell": {"a": 4.525, "c": 9.096}, "sites": [["Y", "2c", "1/3", "2/3", 0.25], ["Pt", "4f", "1/3", "2/3", 0.5882], ["Sn", "2a", 0, 0, 0]], "relaxed_in": "r²SCAN", "starting_structure": "a calculated one from the Materials Project"}, "values": {"filled_shells": {"Y 4d": {"electrons_per_atom": 2.0, "centre_eV": -2.84, "lower_mark_eV": -6.6, "upper_mark_eV": -0.4}, "Pt 5d": {"electrons_per_atom": 9.0, "centre_eV": -3.37, "lower_mark_eV": -5.0, "upper_mark_eV": -1.8}, "Sn 5s": {"electrons_per_atom": 1.4, "centre_eV": -8.19, "lower_mark_eV": -9.7, "upper_mark_eV": -2.1}, "Sn 5p": {"electrons_per_atom": 2.8, "centre_eV": -3.63, "lower_mark_eV": -6.2, "upper_mark_eV": -0.4}}, "states_at_the_fermi_level_per_eV_per_atom": 0.44, "mean_states_per_eV_per_atom_in_ranges_from_the_fermi_level": {"−1.5 to 0 eV": 0.49, "−0.3 to 0 eV": 0.5, "0 to 0.3 eV": 0.34, "0 to 1.5 eV": 0.41}, "shares_at_the_fermi_level_percent": {"Sn 5p": 30, "Y 4d": 28, "Pt 5d": 22, "Sn 5s": 2, "the rest": 18}, "states_at_the_fermi_level_per_eV_per_atom_of_its_element": {"Y 4d": 0.49, "Pt 5d": 0.19, "Sn 5s": 0.033, "Sn 5p": 0.53}}, "ground_state": {"method": "r²SCAN", "program": "our DFT code", "energy_above_hull_meV_per_atom": 0, "magnetic_order": "none"}, "notes_on_the_results": {"notes": ["Within 1.5 eV of the Fermi level the density of states, per eV and atom and averaged over about 0.1 eV, is highest (0.79) at the lower end of that range. Within 1.5 eV of the Fermi level it is lowest (0.16) at +0.50 eV.", "The remaining notes are on the crystal's structure and ground state.", "Learned potentials relaxed some other structures of this formula and put them higher, and DFT didn't calculate them, so one may still be lower."]}, "run_times": {"this_property": ["Our DFT code, r²SCAN single point with density of states (8 atoms, 324 k-points, 2,312-point k-mesh for the density of states): 22 s on 4 vCPUs (AMD EPYC)."]}}